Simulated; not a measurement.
{"material": "CuAu(101) on MoSi₂(101) (molybdenum disilicide structure)", "family": "metal films on silicides and a germanide", "design": {"metal": "CuAu(101)", "substrate": "MoSi2(101)"}, "interface": "CuAu(101) on MoSi₂(101) (molybdenum disilicide structure)", "metal_structure": "L1₀", "model": "A clean film on a clean face, at 0 K. It is strained to a common cell with at least six of its atoms to a layer, and never to a smaller one or a multiple of that, even where the two lattices match, so it usually meets the face at many different sites. The work of adhesion is the work to part them, or twice the metal's surface energy if that is less. The contact angle follows from it by the Young–Dupré equation.", "method": "r²SCAN+rVV10 with PAW at 450 eV, in the DFT code. The learned potential PET-MAD searched for the face's reconstruction and the film's placing, and DFT relaxed the lowest that it found, with the ceramic's lower half held and the film's outer layers rigid. There is no dipole correction. Each material's crystal and surface energy, and an insulator's band edges, were calculated once beforehand, and aren't among this design's timed runs.", "check_against_measurements": {"summary": "No measurement of wetting was found for these crystals, so the values are unchecked. On insulating oxides and halides, the same method's changes were 0.73 J/m² off, against 0.84 for predicting none.", "properties": {}}, "warnings": ["The film is perfectly ordered, and none of its elements is let gather at a face. Its contact angle is only formal."], "work_of_adhesion_J_per_m2": 2.81, "work_to_part_J_per_m2": 2.92, "work_to_part_before_sides_relax_J_per_m2": 3.22, "work_to_part_by_PET_MAD_J_per_m2": 2.41, "given_back_as_sides_relax_J_per_m2": {"film": 0.27, "ceramic": 0.03}, "contact_angle_degrees": 0, "metal_surface_energy_J_per_m2": 1.41, "ceramic_surface_energy_mean_of_both_faces_J_per_m2": 2.61, "first_layer_above_highest_ceramic_atom_angstrom": 1.82, "first_layer_to_nearest_ceramic_atom": {"Au–Si": {"least_angstrom": 2.35, "mean_angstrom": 2.46, "film_atoms": 4, "film_atoms_near_the_least": 4, "near_means_within_angstrom": 0.35}, "Au–Mo": {"least_angstrom": 2.89, "mean_angstrom": 3.25, "film_atoms": 4, "film_atoms_near_the_least": 3, "near_means_within_angstrom": 0.35}, "Cu–Si": {"least_angstrom": 2.34, "mean_angstrom": 2.46, "film_atoms": 4, "film_atoms_near_the_least": 4, "near_means_within_angstrom": 0.35}, "Cu–Mo": {"least_angstrom": 2.76, "mean_angstrom": 2.95, "film_atoms": 4, "film_atoms_near_the_least": 3, "near_means_within_angstrom": 0.35}}, "in_the_top_angstrom_of_a_cell_of_the_bare_face": "1 Si and 1 Mo", "area_angstrom2": 54.0, "film_principal_strains": [0.0507, -0.0052], "angle_as_laid_between_film_shortest_in_plane_bond_and_face_shortest_repeat_degrees": 35.8, "k_mesh": [6, 2, 1], "crystals": ["MoSi₂ is indexed in I4/mmm, with a = 3.197 Å, c = 7.811 Å, as DFT relaxed it. It started from the Crystallography Open Database's entry 1010282, which PET-MAD relaxed first.", "CuAu is indexed in P4/mmm, with a = 2.845 Å, c = 3.533 Å, as DFT relaxed it. It started from the Crystallography Open Database's entry 9004223, which PET-MAD relaxed first."], "structure_relaxed_by_PET_MAD": {"cell_angstrom": [[-3.38, 2.989, 0.0], [-7.909, -8.968, 0.0], [0.0, 0.0, 27.145]], "elements": ["Si", "Si", "Si", "Si", "Mo", "Mo", "Mo", "Mo", "Si", "Si", "Si", "Si", "Si", "Si", "Si", "Si", "Mo", "Mo", "Mo", "Mo", "Si", "Si", "Si", "Si", "Si", "Si", "Si", "Si", "Mo", "Mo", "Mo", "Mo", "Si", "Si", "Si", "Si", "Cu", "Cu", "Cu", "Cu", "Au", "Au", "Au", "Au", "Cu", "Cu", "Cu", "Cu", "Au", "Au", "Au", "Au", "Cu", "Cu", "Cu", "Cu", "Au", "Au", "Au", "Au", "Cu", "Cu", "Cu", "Cu", "Au", "Au", "Au", "Au"], "positions_angstrom": [[-10.069, -4.731, 5.5], [-5.556, -4.731, 5.5], [-3.292, 1.248, 5.5], [-4.424, -1.742, 5.5], [-7.851, -3.863, 6.389], [-6.719, -0.874, 6.389], [-8.983, -6.853, 6.389], [-2.206, -0.874, 6.389], [-6.771, -5.981, 7.295], [-5.639, -2.992, 7.295], [-11.284, -5.981, 7.295], [-4.507, -0.002, 7.295], [-9.02, -5.129, 8.276], [-7.888, -2.14, 8.276], [-2.243, 0.85, 8.276], [-3.375, -2.14, 8.276], [-6.761, -4.276, 9.281], [-5.628, -1.287, 9.281], [-7.893, -7.266, 9.281], [-4.496, 1.703, 9.281], [-9.025, -3.418, 10.259], [-4.514, -3.395, 10.301], [-10.168, -6.424, 10.277], [-3.388, -0.427, 10.321], [-7.902, -5.577, 11.205], [-6.75, -2.556, 11.258], [-1.107, 0.406, 11.266], [-5.611, 0.429, 11.279], [-6.779, -7.686, 12.16], [-5.674, -4.724, 12.164], [-3.342, 1.279, 12.231], [-4.528, -1.702, 12.248], [-7.946, -3.868, 13.008], [-3.502, -3.806, 13.111], [-8.988, -6.805, 13.133], [-2.26, -0.855, 13.157], [-8.596, -1.107, 14.829], [-10.271, -3.038, 14.345], [-12.878, -5.353, 14.981], [-14.699, -7.883, 14.913], [-11.254, -0.778, 15.37], [-13.542, -2.687, 15.011], [-15.471, -5.02, 15.002], [-17.189, -7.509, 15.185], [-10.263, 0.397, 17.395], [-12.35, -1.951, 17.347], [-14.24, -4.131, 17.228], [-16.191, -6.342, 17.299], [-9.581, -2.305, 17.182], [-11.574, -4.51, 17.178], [-13.545, -6.768, 17.191], [-15.516, -9.01, 17.179], [-8.264, -1.444, 19.429], [-10.242, -3.686, 19.429], [-12.219, -5.928, 19.429], [-14.196, -8.17, 19.429], [-10.943, -1.07, 19.429], [-12.92, -3.312, 19.429], [-14.898, -5.554, 19.429], [-16.875, -7.796, 19.429], [-9.594, -0.268, 21.645], [-11.571, -2.51, 21.645], [-13.549, -4.752, 21.645], [-15.526, -6.994, 21.645], [-8.893, -2.884, 21.645], [-10.87, -5.126, 21.645], [-12.847, -7.368, 21.645], [-14.825, -9.61, 21.645]]}, "structure_relaxed_by_DFT": {"cell_angstrom": [[-3.38, 2.989, 0.0], [-7.909, -8.968, 0.0], [0.0, 0.0, 27.145]], "elements": ["Si", "Si", "Si", "Si", "Mo", "Mo", "Mo", "Mo", "Si", "Si", "Si", "Si", "Si", "Si", "Si", "Si", "Mo", "Mo", "Mo", "Mo", "Si", "Si", "Si", "Si", "Si", "Si", "Si", "Si", "Mo", "Mo", "Mo", "Mo", "Si", "Si", "Si", "Si", "Cu", "Cu", "Cu", "Cu", "Au", "Au", "Au", "Au", "Cu", "Cu", "Cu", "Cu", "Au", "Au", "Au", "Au", "Cu", "Cu", "Cu", "Cu", "Au", "Au", "Au", "Au", "Cu", "Cu", "Cu", "Cu", "Au", "Au", "Au", "Au"], "positions_angstrom": [[-10.069, -4.731, 5.5], [-5.556, -4.731, 5.5], [-3.292, 1.248, 5.5], [-4.424, -1.742, 5.5], [-7.851, -3.863, 6.389], [-6.719, -0.874, 6.389], [-8.983, -6.853, 6.389], [-2.206, -0.874, 6.389], [-6.771, -5.981, 7.295], [-5.639, -2.992, 7.295], [-11.284, -5.981, 7.295], [-4.507, -0.002, 7.295], [-9.02, -5.129, 8.276], [-7.888, -2.14, 8.276], [-2.243, 0.85, 8.276], [-3.375, -2.14, 8.276], [-6.761, -4.276, 9.281], [-5.628, -1.287, 9.281], [-7.893, -7.266, 9.281], [-4.496, 1.703, 9.281], [-9.025, -3.415, 10.258], [-4.514, -3.407, 10.287], [-10.164, -6.426, 10.267], [-3.379, -0.433, 10.298], [-7.918, -5.58, 11.204], [-6.761, -2.556, 11.256], [-1.113, 0.408, 11.261], [-5.617, 0.429, 11.272], [-6.811, -7.68, 12.152], [-5.704, -4.714, 12.162], [-3.373, 1.283, 12.197], [-4.556, -1.699, 12.22], [-7.992, -3.848, 12.957], [-3.524, -3.799, 13.07], [-9.014, -6.793, 13.088], [-2.294, -0.841, 13.11], [-8.598, -1.112, 14.846], [-10.291, -3.074, 14.391], [-12.871, -5.348, 14.934], [-14.71, -7.833, 14.896], [-11.222, -0.775, 15.301], [-13.53, -2.697, 14.988], [-15.473, -4.979, 14.954], [-17.195, -7.475, 15.127], [-10.277, 0.434, 17.311], [-12.359, -1.919, 17.268], [-14.251, -4.105, 17.156], [-16.2, -6.301, 17.212], [-9.579, -2.286, 17.102], [-11.578, -4.466, 17.082], [-13.546, -6.733, 17.115], [-15.52, -8.978, 17.11], [-8.243, -1.44, 19.317], [-10.22, -3.682, 19.317], [-12.198, -5.924, 19.317], [-14.175, -8.166, 19.317], [-10.922, -1.066, 19.317], [-12.899, -3.308, 19.317], [-14.876, -5.55, 19.317], [-16.854, -7.792, 19.317], [-9.573, -0.264, 21.533], [-11.55, -2.506, 21.533], [-13.528, -4.748, 21.533], [-15.505, -6.99, 21.533], [-8.871, -2.879, 21.533], [-10.849, -5.122, 21.533], [-12.826, -7.364, 21.533], [-14.803, -9.606, 21.533]]}, "work_of_adhesion_is_capped": "The calculated work to part is larger than the metal's own work of cohesion, so the work of adhesion is the latter. The work to part is the interface's, and a margin of under about 0.1 J/m² doesn't settle which would break first.", "run_times": ["search of a film's placings with PET-MAD (68 atoms): 61 s on 16 vCPUs (AMD EPYC).", "r²SCAN+rVV10 relaxation of a slab, 5 runs (32 to 68 atoms): 52 to 237 s each on 16 vCPUs (AMD EPYC, Intel Xeon)."]}